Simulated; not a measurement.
{"material": "amorphous SiO₂/largely crystalline HfO₂ with an oxide layer of Sn, at 3.6×10¹⁴ cations/cm²", "family": "thinner and thicker dipole layers between amorphous silica and largely crystalline hafnia", "design": {"dopant": "Sn", "codopant": null, "share": 50, "cations": 4}, "added_cations_1e14_per_cm2": {"Sn": 3.63}, "method": "Learned potentials made this structure. NEP89 quenched the two films, and PET-MAD relaxed them, and then, with every mass set to 25 u, melted the middle of the stack at 5000 K, held it at 3200 K for 4.5 ps, cooled it to 1400 K in 9 ps and then to 100 K, and relaxed it. r²SCAN at 500 eV (PAW, Γ point, dipole correction) then relaxed it for up to 12 steps, towards 0.12 eV/Å. Atoms tagged 0 stayed where the potentials put them, and those tagged 2 moved as one body. The undoped stacks' and crystalline oxides' values were calculated beforehand in the DFT code, with the same PAW files. A threshold shift is the vacuum step of a blank, which is the same stack with a layer of HfO₂, less this stack's. The blank's layer has as many cations as this one. What HSE06 adds to the blank is taken from a blank with eight. No cell was tested for whether bonds still join the silica to the hafnia.", "check_against_measurements": "At this dose the method failed its check. With La, Al and Y, mean shifts from the blank were 0.165 V off, where predicting no shift gives 0.166, though the three came out in the measured order. From the stack with no layer, which wasn't the check's zero, they were 0.05 V off. The measured values were interpolated or scaled from other doses, and the other elements and quantities are unchecked at this one. No measured shift was compared for Sn.", "limits": "There is no silicon channel, gate metal or fixed charge, and the layer was put at the interface by hand. The potentials have no explicit long-range electrostatics. PET-MAD's energies favour large dipoles more than r²SCAN's do, so it probably exaggerates differences between layers. The slab's free faces can set its gap. The melt's height is fixed by an assumed volume for each oxide, which the added thickness mostly repeats.", "note": "This is one small glass. Its step scatters from glass to glass by 0.6 to 1.2 V, depending on the layer, so only the mean of many is a prediction. A state's shares are as the DFT code divides it among the atoms, and another division would give other shares.", "zero_of_the_shifts": "The blank only adds HfO₂ to HfO₂, which should shift nothing, yet its vacuum step lies 0.21 ± 0.05 V from that of the stack with no layer, for an unknown cause. So the zero of these shifts is unsure by about that much, and those from the blank were mostly more negative than the measured ones. This layer's mean shift is negative from the blank and positive from the stack with no layer, so the calculation doesn't show which way it moves a threshold.", "threshold_shift_of_all_cells_V": {"mean": -0.082, "standard_error": 0.066, "cells": 118, "mean_from_the_stack_with_no_layer": 0.111}, "left_out_of_the_mean_because": "the gap was under 0.2 eV", "r2SCAN": {"vacuum_step_hafnia_less_silica_eV": -1.767, "slab_gap_eV": 0.065, "highest_filled_state_shares": {"O": 0.8, "Si": 0.02, "Hf": 0.02, "Sn": 0.17}, "lowest_empty_state_shares": {"O": 0.73, "Si": 0.01, "Hf": 0.03, "Sn": 0.23}, "threshold_shift_V": -0.127, "largest_force_left_eV_per_angstrom": 0.1, "dopants": {"Sn": {"effective_coordination_number": 4.23, "oxygen_bond_angstrom": 2.008, "share_of_its_oxygens_on_Si": 0.41, "share_of_its_oxygens_on_Hf": 0.65}}, "Si_O_Si_bridges": 43, "oxygens_on_one_Si": 10, "O_O_bonds": 0}, "structure_from_the_learned_potentials": {"cell_angstrom": [10.5, 10.5, 28.0], "elements": "O O O Si O Si O Si O O O Si Si O Si O Si O O Si O O O Si Si O O O Si Si O Si O Si O Si O Si O Si O O Si O Si O O O O Si O O O O O O O O O O Si O Si O Si O O O O O Si O O O O O Hf O Hf Hf Hf Hf O O O O Hf O O Hf O O Hf O O Hf O O Hf O O O Hf O O O O Hf O Hf Hf O O O Hf O Hf O Hf O Hf O O Hf O O O O O O O O O O Hf Hf O Hf O Hf O O Hf O Sn O Sn O O O O O O O Sn Sn", "tags": "000101100101110000010110110111000110101010011011010010101100001101010001111121112211212122222212221121112121221222111212111222212112112122122112111111111111", "positions_angstrom": [[5.747, 2.725, 7.616], [1.735, 3.892, 5.648], [0.318, 4.396, 7.794], [6.241, 3.105, 9.117], [6.294, 5.914, 7.476], [3.884, 1.761, 12.673], [1.211, 3.877, 10.258], [0.259, 4.372, 6.167], [9.318, 0.576, 5.386], [7.73, 5.004, 11.997], [5.131, 6.697, 5.38], [9.603, 8.63, 11.135], [0.497, 4.97, 9.315], [0.42, 2.074, 12.071], [8.843, 1.992, 6.046], [10.344, 5.91, 5.763], [7.461, 5.685, 8.578], [9.013, 8.357, 6.026], [1.593, 8.544, 7.75], [6.662, 8.79, 10.859], [6.5, 4.325, 5.425], [5.621, 8.865, 9.653], [1.2, 7.415, 13.547], [5.953, 2.95, 6.027], [1.56, 7.897, 9.234], [5.852, 9.136, 14.329], [3.918, 0.04, 8.613], [9.603, 5.415, 10.045], [9.156, 5.648, 11.627], [4.2, 8.95, 8.95], [9.634, 3.344, 5.556], [9.035, 6.769, 6.228], [1.346, 0.962, 8.418], [1.596, 3.228, 11.716], [3.001, 2.449, 11.472], [6.416, 5.857, 5.847], [0.344, 8.478, 10.111], [2.049, 9.017, 6.267], [6.682, 1.762, 9.922], [10.226, 0.905, 8.449], [6.92, 6.476, 9.881], [4.352, 7.884, 7.719], [3.193, 3.701, 6.376], [1.447, 6.295, 9.173], [5.212, 7.972, 13.329], [0.735, 9.336, 5.41], [2.975, 8.389, 9.88], [3.202, 0.306, 12.78], [9.304, 1.963, 7.615], [6.72, 1.242, 11.472], [8.743, 6.346, 7.8], [9.842, 10.011, 7.722], [9.135, 10.376, 15.502], [4.4, 3.028, 5.462], [8.203, 8.904, 10.362], [3.531, 5.275, 6.857], [5.221, 4.01, 9.971], [5.492, 1.902, 12.26], [7.236, 1.981, 5.711], [2.794, 10.474, 6.375], [9.833, 9.723, 6.122], [7.792, 6.409, 5.272], [9.765, 1.067, 11.578], [8.254, 1.5, 12.042], [3.943, 6.858, 6.483], [9.751, 0.996, 9.964], [7.516, 4.09, 8.895], [10.22, 4.893, 12.502], [2.828, 7.73, 5.669], [3.059, 2.506, 7.498], [2.815, 0.906, 7.727], [6.453, 10.166, 11.672], [2.312, 8.264, 19.047], [5.172, 6.755, 14.426], [5.536, 6.346, 17.098], [7.821, 2.685, 16.789], [0.536, 5.715, 22.297], [0.432, 8.387, 17.094], [9.382, 4.105, 16.842], [0.598, 1.733, 18.592], [2.287, 8.379, 21.192], [7.534, 5.716, 22.297], [9.496, 0.348, 18.523], [9.19, 7.838, 19.0], [7.536, 6.968, 20.714], [7.174, 0.116, 17.325], [9.285, 8.379, 21.195], [5.67, 5.493, 19.19], [7.533, 4.244, 20.909], [5.782, 3.128, 21.199], [0.534, 9.494, 20.91], [9.283, 4.568, 22.724], [7.536, 0.463, 22.303], [7.533, 1.717, 20.722], [6.193, 7.661, 12.007], [0.535, 0.462, 22.304], [5.789, 9.816, 22.725], [2.285, 4.566, 22.727], [2.128, 4.216, 17.316], [0.548, 2.849, 16.885], [7.538, 9.497, 20.906], [5.822, 8.193, 19.131], [7.271, 6.809, 18.623], [5.92, 4.187, 15.385], [5.78, 1.76, 22.676], [9.292, 7.27, 11.936], [2.283, 7.008, 22.665], [0.625, 7.027, 18.613], [5.785, 7.011, 22.667], [4.034, 5.715, 22.295], [5.944, 4.206, 17.4], [4.031, 4.242, 20.907], [9.283, 9.814, 22.728], [9.286, 1.758, 22.676], [2.258, 9.313, 17.07], [2.502, 5.944, 18.264], [2.15, 9.158, 13.312], [2.282, 1.756, 22.678], [8.99, 9.443, 17.16], [5.782, 4.57, 22.721], [4.234, 4.473, 14.448], [0.153, 5.28, 17.899], [10.062, 9.965, 12.045], [2.283, 3.125, 21.202], [0.534, 6.967, 20.712], [4.035, 6.968, 20.712], [2.287, 9.813, 22.723], [2.026, 3.118, 19.074], [9.287, 7.009, 22.669], [3.881, 2.572, 14.069], [4.0, 3.805, 17.062], [0.534, 1.715, 20.72], [4.105, 8.447, 17.05], [9.933, 4.984, 15.236], [9.283, 3.127, 21.201], [4.228, 6.932, 18.631], [4.032, 1.716, 20.72], [5.788, 8.379, 21.193], [2.406, 5.118, 15.373], [4.037, 0.463, 22.303], [4.039, 9.495, 20.909], [9.297, 2.914, 19.033], [7.692, 1.632, 18.564], [0.535, 4.242, 20.91], [5.749, 7.973, 15.971], [3.756, 8.21, 12.755], [0.896, 5.511, 13.993], [7.557, 7.981, 16.851], [7.875, 5.173, 17.669], [2.28, 9.608, 15.151], [1.94, 0.489, 17.89], [6.091, 2.794, 18.918], [2.013, 4.198, 12.944], [4.615, 5.089, 12.582], [5.96, 5.35, 11.267], [7.364, 0.993, 15.284]]}, "structure_after_r2SCAN": {"cell_angstrom": [10.5, 10.5, 28.0], "elements": "O O O Si O Si O Si O O O Si Si O Si O Si O O Si O O O Si Si O O O Si Si O Si O Si O Si O Si O Si O O Si O Si O O O O Si O O O O O O O O O O Si O Si O Si O O O O O Si O O O O O Hf O Hf Hf Hf Hf O O O O Hf O O Hf O O Hf O O Hf O O Hf O O O Hf O O O O Hf O Hf Hf O O O Hf O Hf O Hf O Hf O O Hf O O O O O O O O O O Hf Hf O Hf O Hf O O Hf O Sn O Sn O O O O O O O Sn Sn", "tags": "000101100101110000010110110111000110101010011011010010101100001101010001111121112211212122222212221121112121221222111212111222212112112122122112111111111111", "positions_angstrom": [[5.747, 2.725, 7.616], [1.735, 3.892, 5.648], [0.318, 4.396, 7.794], [6.246, 3.108, 9.116], [6.294, 5.914, 7.476], [4.042, 1.91, 12.748], [1.294, 3.802, 10.166], [0.259, 4.372, 6.167], [9.318, 0.576, 5.386], [7.843, 5.006, 12.04], [5.131, 6.697, 5.38], [9.655, 8.656, 11.125], [0.57, 4.958, 9.295], [0.521, 2.061, 12.038], [8.843, 1.992, 6.046], [10.344, 5.91, 5.763], [7.461, 5.685, 8.578], [9.013, 8.357, 6.026], [1.593, 8.544, 7.75], [6.723, 8.841, 10.85], [6.5, 4.325, 5.425], [5.637, 8.859, 9.683], [1.406, 7.543, 13.502], [5.953, 2.95, 6.027], [1.595, 7.899, 9.231], [6.286, 9.231, 14.349], [3.918, 0.04, 8.613], [9.728, 5.375, 10.133], [9.263, 5.68, 11.681], [4.222, 8.953, 8.947], [9.634, 3.344, 5.556], [9.035, 6.769, 6.228], [1.346, 0.962, 8.418], [1.684, 3.188, 11.617], [3.137, 2.482, 11.503], [6.416, 5.857, 5.847], [0.384, 8.494, 10.101], [2.049, 9.017, 6.267], [6.706, 1.782, 9.942], [10.226, 0.905, 8.449], [6.957, 6.46, 9.901], [4.352, 7.884, 7.719], [3.193, 3.701, 6.376], [1.506, 6.29, 9.183], [5.583, 8.026, 13.432], [0.735, 9.336, 5.41], [3.006, 8.391, 9.896], [3.403, 0.446, 12.922], [9.304, 1.963, 7.615], [6.805, 1.294, 11.491], [8.743, 6.346, 7.8], [9.842, 10.011, 7.722], [9.525, 10.658, 15.533], [4.4, 3.028, 5.462], [8.256, 8.909, 10.339], [3.531, 5.275, 6.857], [5.258, 4.002, 10.04], [5.652, 2.003, 12.364], [7.236, 1.981, 5.711], [2.794, 10.474, 6.375], [9.833, 9.723, 6.122], [7.792, 6.409, 5.272], [9.821, 1.076, 11.566], [8.333, 1.555, 12.071], [3.943, 6.858, 6.483], [9.756, 1.022, 9.964], [7.516, 4.09, 8.895], [10.249, 4.96, 12.714], [2.828, 7.73, 5.669], [3.059, 2.506, 7.498], [2.815, 0.906, 7.727], [6.506, 10.223, 11.656], [2.816, 8.58, 19.115], [5.635, 6.838, 14.576], [6.046, 6.585, 17.189], [8.435, 2.861, 16.838], [1.039, 6.034, 22.383], [0.912, 8.729, 17.215], [9.858, 4.405, 16.958], [1.115, 2.038, 18.675], [2.79, 8.699, 21.278], [8.038, 6.035, 22.383], [9.974, 0.625, 18.547], [9.669, 8.153, 19.05], [8.04, 7.287, 20.799], [7.606, 0.422, 17.398], [9.788, 8.698, 21.281], [6.128, 5.765, 19.268], [8.037, 4.563, 20.995], [6.285, 3.448, 21.285], [1.038, 9.814, 20.995], [9.787, 4.887, 22.81], [8.04, 0.783, 22.389], [8.036, 2.037, 20.807], [6.402, 7.706, 12.036], [1.038, 0.782, 22.389], [6.293, 10.136, 22.81], [2.788, 4.885, 22.813], [2.547, 4.55, 17.367], [1.01, 3.154, 16.97], [8.041, 9.816, 20.992], [6.334, 8.456, 19.198], [7.771, 7.085, 18.728], [6.436, 4.07, 15.452], [6.283, 2.079, 22.762], [9.391, 7.297, 11.951], [2.786, 7.327, 22.751], [1.129, 7.338, 18.714], [6.288, 7.33, 22.753], [4.537, 6.035, 22.381], [6.41, 4.457, 17.472], [4.535, 4.562, 20.993], [9.786, 10.134, 22.813], [9.79, 2.077, 22.762], [2.791, 9.598, 17.189], [2.971, 6.291, 18.271], [2.485, 9.23, 13.419], [2.786, 2.075, 22.764], [9.524, 9.659, 17.247], [6.286, 4.889, 22.807], [4.655, 4.605, 14.654], [0.627, 5.61, 17.961], [10.062, 9.992, 12.035], [2.786, 3.445, 21.288], [1.038, 7.286, 20.798], [4.538, 7.288, 20.798], [2.791, 10.133, 22.808], [2.53, 3.446, 19.103], [9.791, 7.328, 22.755], [4.021, 2.823, 14.095], [4.448, 4.281, 16.951], [1.038, 2.035, 20.806], [4.638, 8.72, 17.126], [10.288, 5.291, 15.331], [9.786, 3.447, 21.287], [4.711, 7.232, 18.729], [4.535, 2.036, 20.806], [6.291, 8.699, 21.279], [2.705, 5.252, 15.303], [4.54, 0.782, 22.388], [4.543, 9.815, 20.995], [9.778, 3.199, 19.104], [8.219, 1.887, 18.722], [1.038, 4.562, 20.996], [6.242, 8.185, 16.035], [4.086, 8.274, 12.976], [1.179, 5.657, 13.97], [8.047, 8.261, 16.931], [8.293, 5.408, 17.742], [2.654, 9.639, 15.258], [2.43, 0.817, 17.899], [6.594, 3.071, 18.925], [2.029, 4.312, 12.733], [4.841, 5.201, 12.748], [6.07, 5.324, 11.292], [7.897, 1.345, 15.55]]}, "run_times": ["melt and quench of 2 cells with the learned potential PET-MAD, 64 runs (156 atoms): 2,024 to 5,084 s each on 4 vCPUs (AMD EPYC, Intel Xeon).", "r²SCAN relaxation, 128 runs (156 atoms): 91 to 918 s each on 16 vCPUs (AMD EPYC, Intel Xeon).", "HSE06 single point, 4 runs (156 atoms): 401 to 711 s each on 16 vCPUs (AMD EPYC, Intel Xeon)."]}